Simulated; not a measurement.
{"material": "amorphous Hf₀.₈Al₀.₂O₁.₁₆N₀.₅ on InGaAs₂", "family": "amorphous insulators on silicon, germanium and other cubic channels", "design": {"channel": "InGaAs2", "host": "Hf", "guest": "Al", "share": 0.2, "nitrogen": 0.3}, "what": "one cell of amorphous Hf₀.₈Al₀.₂O₁.₁₆N₀.₅", "formula": "Al8Hf32N20O46", "method": "Quenched from the melt with the learned potential PET-MAD, which also gave the vibrations, and relaxed with its cell in r²SCAN (our DFT code). The gap with vibrations is from one snapshot, so its difference from the gap at rest is noisy. A gap is at Γ. It passes over one filled level for every 20 anions, and up to as many empty ones that are spread over fewer than ten atoms. The optical permittivity is from r²SCAN in VASP.", "check_against_measurements": {"summary": "This method failed its check, against internal photoemission from one group on 12 channels and photoemission from seven groups on silicon. Between channels, a change in the insulator's conduction edge over the channel's valence edge was 0.68 eV off (root mean square), where 0.5 was allowed and predicting no change gives 0.70. A change of insulator was 0.69 eV off for electrons, against 0.64, and 0.87 for holes, against 0.92. Without silica, both were about twice as far off as predicting no change. Against internal photoemission, the conduction edges of insulators other than silica lay 0.5 eV too low on silicon, on average, and 0.5 eV too high on germanium. Barriers for holes were 0.7 eV too high on average, and Al₂O₃'s and HfO₂'s on silicon 0.9 to 2.3 eV too high. Nine of the alloy channels weren't compared, SiGe among them. The channel's gap, which the barrier for electrons subtracts, is unchecked, as are the density, the permittivity and the bonds.", "properties": {}}, "caveats": ["By our own rule, a cell is partly crystallised if its cations' strongest Bragg peak is over half a perfect crystal's. Glassy ones have 0.15 to 0.4 of it, and some lie between.", "The hybrid's gaps of these glasses can miss those of real films by about 2 eV either way. Silica's is 9.9 eV against a measured 8.9 (Afanas'ev and Stesmans, 2000)."], "quench_ps": 13.8, "partly_crystallised": false, "density_g_cm3": 8.95, "optical_permittivity_zz": 5.002, "gap_ev": {"r2scan": 3.27, "hse06": 4.124, "dielectric_dependent_pbe0": 4.468, "dielectric_dependent_pbe0_with_vibrations": 4.152}, "cations": {"Al": {"anions_around": 4.25, "median_bond_angstrom": 1.807}, "Hf": {"anions_around": 6.406, "median_bond_angstrom": 2.143}}, "largest_force_left_ev_angstrom": 0.04, "structure_from_learned_potential": {"lattice_angstrom": [[10.866, 0.0, 0.0], [0.0, 10.866, 0.0], [0.0, 0.0, 10.866]], "sites_fractional": [["O", 0.8872, 0.2439, 0.661], ["Hf", 0.516, 0.2393, 0.8655], ["O", 0.1815, 0.9908, 0.193], ["O", 0.8341, 0.8798, 0.0726], ["Al", 0.8782, 0.9798, 0.3745], ["Al", 0.2027, 0.6062, 0.6899], ["Hf", 0.4715, 0.2551, 0.2176], ["Hf", 0.6942, 0.7371, 0.0663], ["Hf", 0.0226, 0.6117, 0.9107], ["Hf", 0.74, 0.0444, 0.0865], ["O", 0.0495, 0.7857, 0.9774], ["N", 0.564, 0.8901, 0.494], ["O", 0.1138, 0.5191, 0.2939], ["O", 0.897, 0.5748, 0.432], ["O", 0.3202, 0.1939, 0.8915], ["O", 0.3665, 0.6524, 0.6518], ["O", 0.589, 0.6259, 0.4688], ["Hf", 0.2893, 0.0901, 0.7267], ["O", 0.0501, 0.0274, 0.9866], ["O", 0.6509, 0.8497, 0.7444], ["O", 0.7575, 0.4326, 0.9848], ["N", 0.0309, 0.3276, 0.4638], ["O", 0.9016, 0.0524, 0.2163], ["Hf", 0.049, 0.1708, 0.5803], ["O", 0.2718, 0.443, 0.6328], ["N", 0.5562, 0.598, 0.069], ["O", 0.0141, 0.5292, 0.0744], ["O", 0.9347, 0.4537, 0.8473], ["N", 0.0797, 0.2412, 0.2238], ["N", 0.4011, 0.7607, 0.907], ["N", 0.3003, 0.3183, 0.3603], ["O", 0.0851, 0.7721, 0.4781], ["Hf", 0.4294, 0.5989, 0.2343], ["Hf", 0.7913, 0.1584, 0.813], ["Hf", 0.8981, 0.4256, 0.5684], ["Hf", 0.1667, 0.9322, 0.529], ["O", 0.4033, 0.4079, 0.8324], ["N", 0.8501, 0.3852, 0.207], ["O", 0.856, 0.9766, 0.8357], ["Hf", 0.6643, 0.4534, 0.1407], ["O", 0.1656, 0.7677, 0.7305], ["Hf", 0.1742, 0.7032, 0.3234], ["Hf", 0.0455, 0.9128, 0.828], ["O", 0.2895, 0.8518, 0.3973], ["N", 0.3193, 0.6003, 0.3991], ["O", 0.0102, 0.7479, 0.2335], ["O", 0.8428, 0.8333, 0.4608], ["Hf", 0.7333, 0.5211, 0.8214], ["Al", 0.6059, 0.4589, 0.4468], ["O", 0.2808, 0.7368, 0.1792], ["Hf", 0.2072, 0.1403, 0.3282], ["Hf", 0.4268, 0.7484, 0.491], ["Al", 0.3093, 0.8245, 0.7844], ["N", 0.7829, 0.6829, 0.9116], ["O", 0.347, 0.9056, 0.6387], ["Hf", 0.4104, 0.24, 0.5141], ["Hf", 0.9292, 0.3535, 0.0199], ["O", 0.3062, 0.2284, 0.1375], ["Hf", 0.9236, 0.2431, 0.314], ["N", 0.7516, 0.6415, 0.2225], ["N", 0.1912, 0.5533, 0.8529], ["Hf", 0.6832, 0.7573, 0.369], ["Hf", 0.9359, 0.7044, 0.5659], ["O", 0.5548, 0.56, 0.7871], ["N", 0.1211, 0.3121, 0.9887], ["N", 0.4515, 0.1814, 0.6849], ["Hf", 0.5843, 0.0287, 0.3609], ["Hf", 0.2177, 0.1013, 0.022], ["O", 0.6447, 0.1127, 0.925], ["O", 0.6991, 0.0976, 0.6567], ["Al", 0.4691, 0.9068, 0.9535], ["O", 0.5385, 0.3181, 0.0541], ["O", 0.1542, 0.2367, 0.721], ["Hf", 0.4203, 0.5825, 0.9392], ["Al", 0.7903, 0.8228, 0.8122], ["Hf", 0.2172, 0.3635, 0.8359], ["Al", 0.7273, 0.2106, 0.5381], ["Hf", 0.1982, 0.4433, 0.4547], ["Hf", 0.3642, 0.902, 0.2209], ["N", 0.5404, 0.4288, 0.2878], ["N", 0.2514, 0.1224, 0.524], ["N", 0.4092, 0.0753, 0.3098], ["O", 0.5783, 0.1851, 0.46], ["Hf", 0.9213, 0.5641, 0.2477], ["O", 0.8536, 0.1855, 0.9925], ["N", 0.7469, 0.37, 0.4854], ["Hf", 0.1874, 0.3809, 0.1536], ["N", 0.5053, 0.7768, 0.2803], ["N", 0.0846, 0.0097, 0.6756], ["O", 0.6731, 0.3152, 0.7938], ["O", 0.3274, 0.5046, 0.1015], ["Al", 0.4364, 0.496, 0.6818], ["O", 0.4965, 0.4104, 0.5579], ["O", 0.8172, 0.5726, 0.6596], ["O", 0.8062, 0.1176, 0.4284], ["O", 0.2318, 0.9612, 0.8629], ["Hf", 0.0089, 0.9033, 0.1233], ["O", 0.6066, 0.9018, 0.0405], ["O", 0.6308, 0.1415, 0.2037], ["Hf", 0.5583, 0.9778, 0.6664], ["O", 0.3771, 0.9924, 0.0588], ["O", 0.9318, 0.7771, 0.7386], ["O", 0.7231, 0.9257, 0.2843], ["O", 0.0703, 0.5627, 0.5971], ["O", 0.4565, 0.9986, 0.8227], ["N", 0.0456, 0.0419, 0.4213]]}, "structure_after_r2scan": {"lattice_angstrom": [[11.014, 0.132, -0.138], [0.132, 10.5, -0.05], [-0.138, -0.05, 11.144]], "sites_fractional": [["O", 0.8957, 0.2552, 0.6688], ["Hf", 0.5138, 0.2297, 0.8582], ["O", 0.1771, 0.9974, 0.1872], ["O", 0.8287, 0.8896, 0.0691], ["Al", 0.8852, 0.9768, 0.3787], ["Al", 0.169, 0.5941, 0.6943], ["Hf", 0.4688, 0.2514, 0.2074], ["Hf", 0.6963, 0.7413, 0.0637], ["Hf", 0.9996, 0.6146, 0.9223], ["Hf", 0.7312, 0.0541, 0.0775], ["O", 0.0459, 0.7902, 0.9835], ["N", 0.5757, 0.8841, 0.5011], ["O", 0.108, 0.5276, 0.3038], ["O", 0.8655, 0.6005, 0.4323], ["O", 0.3255, 0.2026, 0.8928], ["O", 0.4146, 0.6656, 0.6408], ["O", 0.5892, 0.6201, 0.4518], ["Hf", 0.2958, 0.0925, 0.7256], ["O", 0.0476, 0.0353, 0.9882], ["O", 0.6642, 0.8517, 0.7489], ["O", 0.7521, 0.432, 0.9942], ["N", 0.0252, 0.3305, 0.4629], ["O", 0.895, 0.0587, 0.2223], ["Hf", 0.0476, 0.1662, 0.5765], ["O", 0.2707, 0.4762, 0.6301], ["N", 0.5558, 0.6054, 0.0736], ["O", 0.0119, 0.5263, 0.0872], ["O", 0.9245, 0.4396, 0.8663], ["N", 0.072, 0.2548, 0.2238], ["N", 0.4018, 0.7577, 0.8934], ["N", 0.2941, 0.317, 0.3677], ["O", 0.0828, 0.7606, 0.4782], ["Hf", 0.4266, 0.6056, 0.2304], ["Hf", 0.7999, 0.1655, 0.8102], ["Hf", 0.8882, 0.4221, 0.567], ["Hf", 0.172, 0.9202, 0.5372], ["O", 0.3941, 0.4151, 0.825], ["N", 0.8433, 0.3876, 0.2117], ["O", 0.8682, 0.9777, 0.832], ["Hf", 0.6643, 0.4519, 0.1445], ["O", 0.1898, 0.7612, 0.6987], ["Hf", 0.1733, 0.7133, 0.322], ["Hf", 0.0556, 0.9185, 0.8337], ["O", 0.2859, 0.8565, 0.3961], ["N", 0.3219, 0.6004, 0.3882], ["O", 0.0062, 0.7591, 0.2351], ["O", 0.8481, 0.8447, 0.4808], ["Hf", 0.7344, 0.5097, 0.8241], ["Al", 0.594, 0.4488, 0.4417], ["O", 0.2784, 0.7382, 0.1794], ["Hf", 0.1965, 0.1394, 0.3292], ["Hf", 0.4399, 0.7515, 0.478], ["Al", 0.3454, 0.7806, 0.7412], ["N", 0.7922, 0.6798, 0.9183], ["O", 0.3602, 0.9118, 0.6386], ["Hf", 0.4099, 0.2202, 0.4996], ["Hf", 0.9277, 0.3482, 0.0332], ["O", 0.3002, 0.2327, 0.1399], ["Hf", 0.9206, 0.2445, 0.3165], ["N", 0.7525, 0.6444, 0.2175], ["N", 0.1587, 0.5537, 0.8502], ["Hf", 0.7111, 0.7407, 0.3802], ["Hf", 0.937, 0.7104, 0.5768], ["O", 0.558, 0.5524, 0.7957], ["N", 0.1225, 0.3065, 0.9915], ["N", 0.4527, 0.182, 0.678], ["Hf", 0.5775, 0.0, 0.352], ["Hf", 0.2147, 0.1091, 0.0156], ["O", 0.6551, 0.1115, 0.9146], ["O", 0.7082, 0.0998, 0.6598], ["Al", 0.4607, 0.9096, 0.9482], ["O", 0.5363, 0.3114, 0.0494], ["O", 0.1565, 0.2428, 0.7166], ["Hf", 0.431, 0.5771, 0.941], ["Al", 0.8027, 0.8219, 0.8187], ["Hf", 0.2096, 0.3636, 0.8425], ["Al", 0.724, 0.2007, 0.5323], ["Hf", 0.199, 0.45, 0.4547], ["Hf", 0.3559, 0.9093, 0.2172], ["N", 0.5354, 0.4226, 0.2817], ["N", 0.246, 0.1203, 0.528], ["N", 0.4018, 0.0784, 0.3161], ["O", 0.5834, 0.1567, 0.4617], ["Hf", 0.9196, 0.5653, 0.2543], ["O", 0.8514, 0.1827, 0.9951], ["N", 0.7382, 0.3651, 0.4822], ["Hf", 0.1834, 0.3888, 0.1525], ["N", 0.5045, 0.7961, 0.2827], ["N", 0.0721, 0.9993, 0.6703], ["O", 0.6733, 0.3171, 0.795], ["O", 0.3278, 0.5051, 0.0981], ["Al", 0.4379, 0.496, 0.6782], ["O", 0.4877, 0.4042, 0.5511], ["O", 0.816, 0.5702, 0.6684], ["O", 0.8364, 0.1221, 0.4481], ["O", 0.2272, 0.9842, 0.8639], ["Hf", 0.0036, 0.9158, 0.1239], ["O", 0.6005, 0.906, 0.0352], ["O", 0.6233, 0.1298, 0.2057], ["Hf", 0.5677, 0.9799, 0.6662], ["O", 0.3752, 0.9934, 0.058], ["O", 0.9486, 0.7609, 0.7567], ["O", 0.7365, 0.9143, 0.3], ["O", 0.0495, 0.5511, 0.5939], ["O", 0.4665, 0.014, 0.8268], ["N", 0.0549, 0.0308, 0.4158]]}, "run_times": ["r²SCAN and HSE06 on the channel's crystal in our DFT code (8 atoms): 279 s on 16 vCPUs (AMD EPYC).", "melt, quench and vibrations of the glass with PET-MAD, 6 runs (106 atoms): 945 to 2,847 s each on 4 vCPUs (AMD EPYC, Intel Xeon).", "r²SCAN relaxation of the glass in our DFT code, 6 runs (106 atoms): 215 to 670 s each on 16 vCPUs (AMD EPYC, Intel Xeon).", "levels of the glass in our DFT code, once with HSE06 and twice with dielectric-dependent PBE0, 6 runs (106 atoms): 436 to 1,176 s each on 16 vCPUs (AMD EPYC, Intel Xeon).", "melt and quench of the insulator on the channel with PET-MAD, 10 runs (247 atoms): 934 to 1,339 s each on 16 vCPUs (AMD EPYC).", "r²SCAN relaxation of the stack in our DFT code, 10 runs (247 atoms): 540 to 1,476 s each on 16 vCPUs (Intel Xeon)."]}